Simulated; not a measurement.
{"formula": "Ca2BrClF2", "space_group": "P4mm", "property": "orbital make-up of the electronic states", "method": {"name": "r²SCAN+rVV10, with Löwdin's projections of the states", "program": "our DFT code", "known_error": "In our tests on 61 crystals, our DFT code and VASP agreed within 0.05 eV on a centre and 1 point on a share nine times in ten, but another choice of orbitals often changes a share by 10 to 60% of itself, and typically moves a centre by 0.1 eV, or by 0.3 for an early metal's d and 0.7 for a metal's p."}, "notes": ["Our DFT code projects the states on free atoms' orbitals, made orthogonal by Löwdin's method, and our own script averages over energy, so counts and shares are approximate.", "A shell's centre is the mean energy of the middle 80% of its filled states, over all its element's atoms, and its marks are the means around their 10% and 90% points. Its count includes its share of the bonds, so a formally empty shell has one too.", "What a shell has below the lowest energy that is counted, as in the 2s bands of N, O and F, is left out, so its count can be short.", "Energies are from the valence-band top, and states are counted down to −12 eV. A shell may have gaps between its marks, so its centre is a mean and needn't be a level. Weight in a distant band can pull a mark far out, and the centre too.", "The shares of the highest filled and the lowest empty state are means over any states that are degenerate with them. Those within 0.3 eV can differ, since a flatter band nearby can outweigh that state.", "The rest of the states lies in shells that aren't named, such as most elements' outer s, or in no orbital, as between the atoms. Most metals' empty p shells aren't projected on, so their neighbours' counts and shares take in part of that weight.", "The empty d shell of Ca is projected on for the shares, and not for the counts.", "The d shell of Ca is wide enough to take in part of the neighbours' states, so its weight in the filled states can be too high.", "These states are calculated without spin–orbit coupling, which would split Br 4p.", "The remaining notes are on the crystal's structure and ground state.", "The gap of a halide in r²SCAN+rVV10 is typically 25 to 35% too narrow, by our tests."], "caution": "The crystal's structure or ground state is in some doubt; see the notes after the results.", "values": {"filled_shells": {"Br 4p": {"electrons_per_atom": 5.7, "centre_eV": -0.85, "lower_mark_eV": -2.2, "upper_mark_eV": -0.1}, "Cl 3p": {"electrons_per_atom": 5.8, "centre_eV": -1.29, "lower_mark_eV": -2.5, "upper_mark_eV": -0.3}, "F 2p": {"electrons_per_atom": 5.8, "centre_eV": -3.52, "lower_mark_eV": -4.3, "upper_mark_eV": -2.5}}, "shares_within_0.3_eV_of_the_valence_band_top_percent": {"Br 4p": 66, "Cl 3p": 25, "Ca 3d": 4, "F 2p": 3, "the rest": 1}, "shares_within_0.3_eV_of_the_conduction_band_bottom_percent": {"Ca 3d": 84, "the rest": 15}, "shares_of_the_highest_filled_state_percent": {"Br 4p": 79, "Cl 3p": 16, "Ca 3d": 3, "F 2p": 2, "the rest": 1}, "shares_of_the_lowest_empty_state_percent": {"Ca 3d": 84, "the rest": 16}}, "structure": {"cell": {"a": 3.849, "c": 7.374}, "sites": [["Ca", "1a", 0, 0, 0], ["Ca", "1b", 0.5, 0.5, 0.3581], ["Br", "1a", 0, 0, 0.5437], ["Cl", "1b", 0.5, 0.5, 0.8558], ["F", "2c", 0.5, 0, 0.1845]], "relaxed_in": "r²SCAN+rVV10", "starting_structure": "a calculated one, made by putting other elements into a structure from the Materials Project or the Crystallography Open Database and relaxing it with the learned potential PET-OMat"}, "ground_state": {"method": "r²SCAN+rVV10", "program": "our DFT code", "energy_above_hull_meV_per_atom": 6, "magnetic_order": "none"}, "notes_on_the_results": {"notes": ["The remaining notes are on the crystal's structure and ground state.", "The crystal's strongest bonds, judged by their lengths, formed layers before its relaxation, and now form a three-dimensional network."]}, "run_times": {"this_property": ["Our DFT code, r²SCAN+rVV10 single point with density of states, 2 runs (6 atoms, 196 k-points, 1,800-point k-mesh for the density of states): 9 to 12 s each on 16 vCPUs (Intel Xeon).", "Of these, the runs added for the analysis of the shells (methods run: r²SCAN+rVV10) used 2.4 vCPU-minutes.", "Of these, the runs added for the analysis of the band edges (methods run: r²SCAN+rVV10) used 3.2 vCPU-minutes.", "A calculation may also rest on runs that weren't added for it."]}}